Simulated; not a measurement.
{"formula": "Mg6Pd10Ag", "space_group": "P-31m", "property": "electric field gradients and quadrupole couplings", "method": {"name": "r²SCAN", "program": "our DFT code", "known_error": "In our tests on 74 crystals, 83 quadrupole couplings of various elements lay typically 10% from the measured ones, and within 25% four times in five, though small ones can be far off."}, "notes": ["The gradients are for atoms at rest. Vzz is the tensor's principal value of largest size. A coupling is the size of eQVzz/h, for the isotope's tabulated quadrupole moment Q (Stone, IAEA, INDC(NDS)-0833, 2021). A site's number counts its element's sites in the structure's order."], "caution": "Some of these results are doubtful; see the notes after them.", "values": {"sites": {"Mg": {"Vzz_1e21_V_per_m2": 0.47, "asymmetry": 0.52, "Vzz_axis": "at 83° to its shortest bond (to Pd)", "isotope": "25Mg", "quadrupole_coupling_size_MHz": 2.24, "highest_NQR_line_MHz": 0.642}, "Pd1": {"Vzz_1e21_V_per_m2": -9.06, "asymmetry": 0.0, "isotope": "105Pd", "quadrupole_coupling_size_MHz": 145, "highest_NQR_line_MHz": 43.4}, "Pd2": {"Vzz_1e21_V_per_m2": -3.24, "asymmetry": 0.0, "isotope": "105Pd", "quadrupole_coupling_size_MHz": 51.7, "highest_NQR_line_MHz": 15.5}, "Pd3": {"Vzz_1e21_V_per_m2": -2.35, "asymmetry": 0.67, "isotope": "105Pd", "quadrupole_coupling_size_MHz": 37.5, "highest_NQR_line_MHz": 10.5}, "Ag": {"Vzz_1e21_V_per_m2": null}}}, "structure": {"cell": {"a": 7.583, "c": 5.415}, "sites": [["Mg", "6k", 0.3631, 0, 0.2029], ["Pd", "2c", "1/3", "2/3", 0], ["Pd", "2d", "1/3", "2/3", 0.5], ["Pd", "6k", 0.298, 0, 0.6848], ["Ag", "1a", 0, 0, 0]], "relaxed_in": "r²SCAN", "starting_structure": "a calculated one from the Alexandria database"}, "ground_state": {"method": "r²SCAN", "program": "our DFT code", "energy_above_hull_meV_per_atom": 81, "magnetic_order": "none"}, "notes_on_the_results": {"notes": ["In 10²¹ V/m², Vzz comes out as −0.02 (asymmetry 0.00) at Ag. That isn't given as a value, since it changes much with the k-points.", "The gradient at Pd1, Pd2 and Pd3 is what is left of large parts that cancel. In our repeats of gradients over 0.3 × 10²¹ V/m² that passed our other checks, our DFT code's and VASP's sizes differed by over a quarter at 3 of 36 sites of Pd and 12 of 55 of Pt.", "At Pd1, Pd2 and Pd3, a coarser mesh of k-points may change the gradient by up to a quarter, or by 0.04 × 10²¹ V/m² where it is small."]}, "run_times": {"this_property": ["Our DFT code, r²SCAN single point with electric field gradients, 2 runs (17 atoms): 20 s (324 k-points) and 31 s (768 k-points) on 16 vCPUs (Intel Xeon)."]}}